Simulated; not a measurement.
{"formula": "ReSi", "space_group": "P2_13", "property": "relaxed structure and formation energy", "method": {"name": "r²SCAN", "program": "our DFT code", "known_error": "On alloys and other crystals with few anions or none in our tests, it missed measured formation enthalpies by 0.05 eV per atom and volumes by 1.5% on average."}, "notes": ["A learned potential took the relaxation's first steps, and DFT finished it. No distortion of lower symmetry was looked for, except any that an order of spins or orbitals brings, so the crystal may be unstable against one.", "The values with spin–orbit coupling rest on a further run, with no atom moved. All the others leave it out. In our tests on six compounds, our DFT code and VASP differed by 0.01 eV per atom on average in the coupling's effect on the formation energy.", "The hull is built from a list of measured and predicted phases of these elements, in the same method. Most of those were relaxed by a learned potential and then loosely by DFT, which in a few left the potential's cell as it was.", "In our tests the cohesive energies of 22 transition metals missed by 0.4 eV per atom on average, and a compound carries its elements' errors in proportion.", "The states at the Fermi level are averaged over about 0.1 eV.", "The formation energy is relative to hcp Re and diamond Si.", "Our list of phases has no other structure of this formula, so none was compared."], "values": {"formation_energy_eV_per_atom": -0.293, "energy_above_hull_meV_per_atom": 52, "cohesive_energy_eV_per_atom": 6.4, "band_gap_eV": 0.0, "states_at_fermi_level_per_eV_per_atom": 0.62, "unenhanced_sommerfeld_coefficient_mJ_per_K2_per_mol_of_atoms": 1.45, "density_g_per_cm3": 13.13, "volume_Å3_per_atom": 13.55, "magnetic_order": "none", "formation_energy_with_spin_orbit_eV_per_atom": -0.254, "band_gap_with_spin_orbit_eV": 0.0, "states_at_fermi_level_with_spin_orbit_per_eV_per_atom": 0.69, "dimensions_of_bonding": 3, "is_polar": false, "nearest_neighbours_Å": {"Re–Si": 2.39}, "neighbours": {"Re": "7 Si (1 at 2.39, 3 at 2.50 and 3 at 2.68 Å) and 6 Re at 2.92 Å", "Si": "7 Re (1 at 2.39, 3 at 2.50 and 3 at 2.68 Å)"}, "shortest_distances_of_other_pairs_Å": {"Si–Si": 2.95}, "lowest_mixture_of_other_formulas": [{"formula": "Re4Si7", "space_group": "Cm", "share_of_atoms": 0.55, "formation_energy_eV_per_atom": -0.421, "structure_is_from": "the Materials Project"}, {"formula": "Re2Si", "space_group": "C2/m", "share_of_atoms": 0.45, "formation_energy_eV_per_atom": -0.253, "structure_is_from": "Alexandria"}], "energy_above_that_mixture_meV_per_atom": 52}, "measured": ["Measured at an unlisted temperature: a = 4.775 Å (McNees and Searcy, Journal of the American Chemical Society 77, 5290, 1955; COD 4124670). The relaxed volume is 0.4% smaller. In the measured cell, the relaxed fractional coordinates put every atom within 0.05 Å of its measured place.", "Measured: Sommerfeld coefficient 2.14 mJ/(K²·mol of atoms) (FeSi type).", "Measured: band gap 0 eV (FeSi type, a metal, no gap).", "Measured: density 13.077 g/cm³ (X-ray).", "Measured: density 13.04 g/cm³ (X-ray).", "Measured: formation enthalpy -52.7 kJ/mol (298 K).", "Measured: formation enthalpy -52.7 kJ/mol (cubic, 298 K, uncertainty 20.9 kJ/mol).", "Measured: formation enthalpy -42.6 kJ/mol (298 K).", "Measured: volume 13.61 Å³/atom (diffraction)."], "structure": {"cell": {"a": 4.769}, "sites": [["Re", "4a", 0.1158, 0.1158, 0.1158], ["Si", "4a", 0.4055, 0.4055, 0.4055]], "relaxed_in": "r²SCAN", "before_relaxation": {"source": "a measured one from the Crystallography Open Database", "space_group": "P2_13", "cell": {"a": 4.775}, "sites": [["Re", "4a", 0.11, 0.11, 0.11], ["Si", "4a", 0.41, 0.41, 0.41]]}}, "notes_on_the_results": {"notes": ["The relaxed crystal is itself among the listed phases, one from the Materials Project, and the Materials Project or the COD lists a sample in its space group.", "No lower state came from starting with parallel or opposed spins."]}, "run_times": {"relaxation_and_ground_state": ["Our DFT code, r²SCAN single point, 6 runs (8 atoms): from 4 s (432 k-points, light settings) to 35 s (432 k-points, spin-polarised, light settings) on 4 vCPUs, summing to 1.8 min.", "Our DFT code, r²SCAN single point, 5 runs (spin-polarised, light settings): from 22 s (16 atoms, 6×6×6 k-mesh) to 49 s (16 atoms, 216 k-points) on 16 vCPUs, summing to 3.0 min.", "Our DFT code, r²SCAN relaxation (8 atoms, 432 k-points, 4 steps): 30 s on 4 vCPUs (Intel Xeon).", "Our DFT code, r²SCAN single point with band energies (8 atoms, 432 k-points, bands at 121 k-points): 14 s on 4 vCPUs (AMD EPYC).", "Our DFT code, r²SCAN single point with density of states (8 atoms, 250 k-points, 2,000-point k-mesh for the density of states): 12 s on 4 vCPUs (AMD EPYC).", "Our DFT code, r²SCAN+SOC single point with density of states (8 atoms, 250 k-points, 2,000-point k-mesh for the density of states): 29 s on 16 vCPUs (AMD EPYC).", "Together these used 66 vCPU-minutes."]}}